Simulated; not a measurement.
{"formula": "CoSc2IO8", "space_group": "Cmmm", "property": "refractive index and optical absorption", "method": {"name": "r²SCAN by independent particles, moved to HSE06's gap, without excitons, local fields, phonons or spin–orbit coupling", "program": "dft", "known_error": "We have no test on magnets, and in our tests on 54 other crystals with direct gaps over 1.2 eV, it missed the refractive index measured below the gap by 3% on average."}, "notes": ["The onsets share the error of HSE06's gap. In our tests on 44 magnetic insulators of 3d metals, HSE06 missed the measured gap, mostly an edge of absorption, by 0.7 eV on average, and was usually too wide.", "The remaining notes are on the crystal's structure and ground state.", "r²SCAN can choose the wrong magnetic order, or give one to a crystal that really has none."], "caution": "Some of these results are doubtful; see the notes after them.", "structure": {"cell": {"a": 6.444, "b": 6.763, "c": 6.284}, "sites": [["Co", "2a", 0, 0, 0], ["Sc", "4l", 0, 0.5, 0.2412], ["I", "2d", 0, 0, 0.5], ["O", "4g", 0.2879, 0, 0], ["O", "4h", 0.2899, 0, 0.5], ["O", "8n", 0, 0.1857, 0.276]], "relaxed_in": "r²SCAN", "starting_structure": "a calculated one from the Alexandria database"}, "values": {"refractive_index_at_long_wavelengths": 2.05, "electronic_permittivity": 4.21, "refractive_index_at_589_nm": 2.12, "refractive_index_at_589_nm_by_polarisation": {"along a": 2.28, "along b": 1.93, "along c": 2.13}, "birefringence_at_long_wavelengths": 0.286, "birefringence_at_589_nm": 0.352, "abbe_number": 21, "onset_of_direct_absorption_at_1_per_μm_eV": 3.55, "onset_above_band_gap_eV": 0.32, "onset_of_direct_absorption_at_10_per_μm_eV": 4.08, "direct_absorption_at_589_nm_per_μm": 0, "efficiency_of_an_ideal_solar_cell_0.5_μm_thick_by_direct_absorption_percent": 1.0}, "ground_state": {"method": "r²SCAN", "program": "dft", "energy_above_hull_meV_per_atom": 24, "magnetic_order": "antiferromagnetic"}, "notes_on_the_results": {"notes": ["Every transition is moved up by 2.01 eV, which makes the least direct gap 3.26 eV, as in HSE06. The band gap in HSE06 is 3.23 eV, and without phonons nothing is absorbed between the two.", "The transition across r²SCAN's least direct gap is forbidden or nearly so: its Kane energy 2|p|²/m is under 0.01 eV. No transition at that point up to 3.0 eV higher has a mean Kane energy of 1 eV.", "Some polarisation reaches 1 per μm at 3.29 eV, and at 3.96 eV all of them do, a spread of 0.68 eV. By axis, it is first reached at 3.54 eV along a, 3.54 eV along b and 3.29 eV along c. In between, the strongest absorption falls back to 0.08 per μm, at 3.49 eV.", "Up to 10 eV, the mean ε₂, smoothed by 0.1 eV, has peaks of 4.2 at 4.3 eV, 2.5 at 5.6 eV and 5.0 at 8.1 eV.", "The shift exceeds the gap that it corrects, so the strength of the absorption near the edge is uncertain. Where that absorption is strong, the index is uncertain too, even at long wavelengths. In a magnet one shift for all transitions is crude, and those within an ion's own shell, which colour many such crystals, are missing. If p, d or f levels of I form a band edge, spin–orbit coupling mixes them, which can brighten a weak or forbidden transition, though not one that parity forbids, and can shrink the spread between polarisations.", "The order of its spins splits polarisations that the given structure makes alike, so the spread of the onsets is unsure, and the birefringence may owe something to that order.", "The remaining notes are on the crystal's structure and ground state.", "Without a U, the gap in r²SCAN of a compound with moments on an open d shell can be several times too narrow."]}, "run_times": {"this_property": ["HSE06 single point with band energies (24 atoms, 30 k-points, bands at 7 k-points, spin-polarised): 57 s on 16 vCPUs (AMD EPYC).", "r²SCAN single point with independent-particle optics (24 atoms, 128 k-points, 198 bands, k·p interpolation between the k-points, spin-polarised): 65 s on 16 vCPUs (AMD EPYC).", "r²SCAN single point with independent-particle optics (24 atoms, 128 k-points, 1 k-point for the optics, 60 empty bands, spin-polarised): 43 s on 16 vCPUs (Intel Xeon).", "Together these used 44 vCPU-minutes."]}}